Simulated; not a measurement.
{"material": "amorphous SiO₂ on 3C-SiC", "family": "amorphous insulators on silicon, germanium and other cubic channels", "design": {"channel": "3C-SiC", "host": "Si", "guest": null, "share": 0.5, "nitrogen": 0}, "what": "one periodic stack of amorphous SiO₂ and 3C-SiC(001), with two interfaces", "formula": "C60O82Si101", "method": "A stack is periodic, with two abrupt interfaces on 3C-SiC(001), and has no native oxide, interlayer, hydrogen or fixed charge. Both of the channel's faces end in Si. The insulator has just enough extra anions to take the electrons of the faces' cut bonds. The insulator was melted and quenched between the faces by the learned potential PET-MAD, with every mass set to 25 u, under restraints that keep the channel whole, its back bonds free of anions, the anions apart and the film unpolarised. Then r²SCAN relaxed it for up to about eight steps at one k-point, with the channel's inner planes held, and lined up the two sides by the potentials at their atoms. The insulator's edges are medians over 6 cells of the glass alone, which PET-MAD quenched and r²SCAN relaxed. They are from PBE0 with 1/ε∞ of exact exchange, in one snapshot of PET-MAD's zero-point and 300 K vibrations. The channel's edges are HSE06's at r²SCAN's lattice, with the valence edge raised as spin–orbit coupling raises r²SCAN's. The code is our DFT code, but for the channel's lattice and spin–orbit shift and the glass's ε∞, which are VASP's.", "check_against_measurements": {"summary": "This method failed its check, against internal photoemission from one group on 12 channels and photoemission from seven groups on silicon. Between channels, a change in the insulator's conduction edge over the channel's valence edge was 0.68 eV off (root mean square), where 0.5 was allowed and predicting no change gives 0.70. A change of insulator was 0.69 eV off for electrons, against 0.64, and 0.87 for holes, against 0.92. Without silica, both were about twice as far off as predicting no change. Against internal photoemission, the conduction edges of insulators other than silica lay 0.5 eV too low on silicon, on average, and 0.5 eV too high on germanium. Barriers for holes were 0.7 eV too high on average, and Al₂O₃'s and HfO₂'s on silicon 0.9 to 2.3 eV too high. Nine of the alloy channels weren't compared, SiGe among them. The channel's gap, which the barrier for electrons subtracts, is unchecked, as are the density, the permittivity and the bonds.", "properties": {}}, "caveats": ["The potential feels no long-range field, and it sets where the ions near the interface end up, and so the interface's dipole. Melting eight pairs again in r²SCAN moved their mean barriers by up to 0.7 eV, and the standard errors leave that out.", "A stack has a gap if r²SCAN gives it over 0.3 eV at its one k-point. The others are averaged in, and the mean is unsound if they are the majority.", "By our own rule, a cell is partly crystallised if its cations' strongest Bragg peak is over half a perfect crystal's. Glassy ones have 0.15 to 0.4 of it, and some lie between.", "The hybrid's gaps of these glasses can miss those of real films by about 2 eV either way. Silica's is 9.9 eV against a measured 8.9 (Afanas'ev and Stesmans, 2000)."], "against_photoemission": "In this design's mean, the insulator's conduction edge over the channel's valence edge is 0.31 eV below one group's measured value, and the barrier for holes is 1.24 eV above what follows from that group's gap of the insulator.", "this_stack": {"electron_barrier_ev": 3.815, "hole_barrier_ev": 3.793, "r2scan_gap_at_one_k_point_ev": 2.614}, "mean_of_all_stacks": {"electron_barrier_ev": 3.473, "hole_barrier_ev": 4.136, "percent_with_a_gap": 100.0}, "partly_crystallised": false, "strongest_bragg_peak_of_the_cations": 0.236, "mean_atom_of_the_channel_faces": {"bonds_to_insulator_anions": 2.05, "bonds_to_insulator_cations": 0.0, "bonds_along_the_face": 0.0, "share_with_under_four_bonds": 0.0}, "largest_force_left_ev_angstrom": 0.101, "quench_ps": 13.8, "structure_from_learned_potential": {"lattice_angstrom": [[8.708, 4.354, 0.0], [-4.354, 8.708, 0.0], [0.0, 0.0, 30.327]], "sites_fractional": [["Si", 0.0386, 0.0166, 0.4334], ["Si", 0.3205, 0.1079, 0.4264], ["Si", 0.1893, 0.3981, 0.4286], ["Si", 0.4704, 0.4903, 0.4249], ["Si", 0.3921, 0.7989, 0.4257], ["Si", 0.6745, 0.8807, 0.4331], ["Si", 0.6056, 0.1999, 0.4287], ["Si", 0.8991, 0.2987, 0.4298], ["Si", 0.761, 0.5797, 0.4349], ["Si", 0.1113, 0.7158, 0.4322], ["C", 0.2511, 0.2535, 0.3928], ["C", 0.353, 0.9526, 0.3918], ["C", 0.4398, 0.6471, 0.3916], ["C", 0.5459, 0.3454, 0.3927], ["C", 0.6551, 0.0424, 0.3969], ["C", 0.7442, 0.7398, 0.3976], ["C", 0.8429, 0.4499, 0.3967], ["C", 0.9558, 0.149, 0.3964], ["C", 0.0537, 0.8588, 0.396], ["C", 0.1403, 0.5553, 0.3966], ["Si", 0.1013, 0.2003, 0.3583], ["Si", 0.2008, 0.9024, 0.3578], ["Si", 0.2914, 0.5992, 0.3577], ["Si", 0.3986, 0.2992, 0.357], ["Si", 0.5041, 0.9995, 0.3581], ["Si", 0.5962, 0.6966, 0.3583], ["Si", 0.6969, 0.3991, 0.3584], ["Si", 0.804, 0.096, 0.3603], ["Si", 0.8989, 0.7999, 0.3612], ["Si", 0.9937, 0.5026, 0.36], ["C", 0.15, 0.05, 0.323], ["C", 0.45, 0.15, 0.323], ["C", 0.35, 0.45, 0.323], ["C", 0.65, 0.55, 0.323], ["C", 0.55, 0.85, 0.323], ["C", 0.85, 0.95, 0.323], ["C", 0.75, 0.25, 0.323], ["C", 0.05, 0.35, 0.323], ["C", 0.95, 0.65, 0.323], ["C", 0.25, 0.75, 0.323], ["Si", 0.0, 0.0, 0.2871], ["Si", 0.3, 0.1, 0.2871], ["Si", 0.2, 0.4, 0.2871], ["Si", 0.5, 0.5, 0.2871], ["Si", 0.4, 0.8, 0.2871], ["Si", 0.7, 0.9, 0.2871], ["Si", 0.6, 0.2, 0.2871], ["Si", 0.9, 0.3, 0.2871], ["Si", 0.8, 0.6, 0.2871], ["Si", 0.1, 0.7, 0.2871], ["C", 0.25, 0.25, 0.2513], ["C", 0.35, 0.95, 0.2513], ["C", 0.45, 0.65, 0.2513], ["C", 0.55, 0.35, 0.2513], ["C", 0.65, 0.05, 0.2513], ["C", 0.75, 0.75, 0.2513], ["C", 0.85, 0.45, 0.2513], ["C", 0.95, 0.15, 0.2513], ["C", 0.05, 0.85, 0.2513], ["C", 0.15, 0.55, 0.2513], ["Si", 0.1, 0.2, 0.2154], ["Si", 0.2, 0.9, 0.2154], ["Si", 0.3, 0.6, 0.2154], ["Si", 0.4, 0.3, 0.2154], ["Si", 0.5, 1.0, 0.2154], ["Si", 0.6, 0.7, 0.2154], ["Si", 0.7, 0.4, 0.2154], ["Si", 0.8, 0.1, 0.2154], ["Si", 0.9, 0.8, 0.2154], ["Si", 1.0, 0.5, 0.2154], ["C", 0.15, 0.05, 0.1795], ["C", 0.45, 0.15, 0.1795], ["C", 0.35, 0.45, 0.1795], ["C", 0.65, 0.55, 0.1795], ["C", 0.55, 0.85, 0.1795], ["C", 0.85, 0.95, 0.1795], ["C", 0.75, 0.25, 0.1795], ["C", 0.05, 0.35, 0.1795], ["C", 0.95, 0.65, 0.1795], ["C", 0.25, 0.75, 0.1795], ["Si", 0.0, 0.0, 0.1436], ["Si", 0.3, 0.1, 0.1436], ["Si", 0.2, 0.4, 0.1436], ["Si", 0.5, 0.5, 0.1436], ["Si", 0.4, 0.8, 0.1436], ["Si", 0.7, 0.9, 0.1436], ["Si", 0.6, 0.2, 0.1436], ["Si", 0.9, 0.3, 0.1436], ["Si", 0.8, 0.6, 0.1436], ["Si", 0.1, 0.7, 0.1436], ["C", 0.25, 0.25, 0.1077], ["C", 0.35, 0.95, 0.1077], ["C", 0.45, 0.65, 0.1077], ["C", 0.55, 0.35, 0.1077], ["C", 0.65, 0.05, 0.1077], ["C", 0.75, 0.75, 0.1077], ["C", 0.85, 0.45, 0.1077], ["C", 0.95, 0.15, 0.1077], ["C", 0.05, 0.85, 0.1077], ["C", 0.15, 0.55, 0.1077], ["Si", 0.0998, 0.2004, 0.0734], ["Si", 0.1994, 0.8986, 0.0708], ["Si", 0.2975, 0.6004, 0.0714], ["Si", 0.4, 0.2998, 0.074], ["Si", 0.5001, 0.0, 0.0716], ["Si", 0.6046, 0.6991, 0.0707], ["Si", 0.7012, 0.3999, 0.0728], ["Si", 0.7991, 0.1008, 0.0727], ["Si", 0.8966, 0.798, 0.0683], ["Si", 0.9974, 0.5024, 0.0697], ["C", 0.1508, 0.054, 0.0375], ["C", 0.4487, 0.1532, 0.0375], ["C", 0.3511, 0.4456, 0.0388], ["C", 0.6507, 0.5449, 0.0355], ["C", 0.5567, 0.8529, 0.0319], ["C", 0.846, 0.9559, 0.0349], ["C", 0.7499, 0.2507, 0.0374], ["C", 0.0494, 0.3459, 0.0375], ["C", 0.94, 0.6482, 0.028], ["C", 0.2448, 0.7497, 0.0327], ["Si", 0.0014, 0.0052, 0.0023], ["Si", 0.2959, 0.1135, 0.0034], ["Si", 0.2019, 0.3952, 0.0043], ["Si", 0.4974, 0.4926, 0.0035], ["Si", 0.4059, 0.7783, 0.004], ["Si", 0.7006, 0.9358, 0.9949], ["Si", 0.5955, 0.2139, 0.0034], ["Si", 0.9036, 0.2893, 0.0023], ["Si", 0.7914, 0.5675, 0.9931], ["Si", 0.0855, 0.6951, 0.9865], ["O", 0.7571, 0.8615, 0.4787], ["O", 0.6479, 0.8542, 0.5743], ["O", 0.3047, 0.3096, 0.6487], ["O", 0.0457, 0.3484, 0.4547], ["O", 0.6453, 0.7286, 0.869], ["O", 0.7753, 0.4426, 0.8282], ["O", 0.6437, 0.3752, 0.5294], ["Si", 0.2668, 0.1478, 0.8588], ["O", 0.3735, 0.0556, 0.8877], ["Si", 0.3282, 0.0257, 0.5796], ["O", 0.7513, 0.6043, 0.5659], ["O", 0.7544, 0.867, 0.9487], ["Si", 0.6912, 0.0674, 0.8167], ["O", 0.6426, 0.2548, 0.6112], ["O", 0.1618, 0.5348, 0.9806], ["O", 0.7186, 0.5646, 0.7183], ["O", 0.3932, 0.7529, 0.8227], ["Si", 0.657, 0.7583, 0.9216], ["O", 0.1654, 0.4544, 0.7093], ["Si", 0.6207, 0.3781, 0.8235], ["O", 0.1869, 0.065, 0.4544], ["O", 0.3632, 0.2676, 0.7301], ["O", 0.0124, 0.0015, 0.7923], ["Si", 0.0862, 0.574, 0.7364], ["O", 0.2907, 0.5608, 0.8979], ["Si", 0.7843, 0.9951, 0.7184], ["O", 0.5004, 0.6049, 0.618], ["O", 0.6036, 0.5361, 0.4525], ["O", 0.8248, 0.3358, 0.7511], ["O", 0.0497, 0.6736, 0.9307], ["Si", 0.9476, 0.6467, 0.6484], ["O", 0.8273, 0.0514, 0.8482], ["O", 0.0721, 0.691, 0.6164], ["O", 0.6629, 0.1064, 0.5425], ["O", 0.107, 0.2132, 0.75], ["O", 0.2591, 0.7544, 0.4546], ["O", 0.4458, 0.6346, 0.9781], ["O", 0.2997, 0.7328, 0.6561], ["O", 0.8268, 0.7533, 0.633], ["O", 0.2501, 0.2537, 0.9765], ["Si", 0.4193, 0.5794, 0.5713], ["Si", 0.2551, 0.665, 0.8086], ["O", 0.5453, 0.3528, 0.976], ["O", 0.2931, 0.5022, 0.8141], ["O", 0.1113, 0.0902, 0.8665], ["O", 0.6382, 0.0802, 0.9742], ["O", 0.314, 0.1448, 0.8075], ["Si", 0.9004, 0.3904, 0.7957], ["O", 0.7677, 0.8324, 0.7217], ["O", 0.2517, 0.8246, 0.9098], ["O", 0.6223, 0.2125, 0.8292], ["O", 0.708, 0.6216, 0.9482], ["O", 0.9033, 0.8216, 0.5498], ["Si", 0.1742, 0.6837, 0.8966], ["Si", 0.7811, 0.7592, 0.5816], ["O", 0.3431, 0.9788, 0.9721], ["Si", 0.4398, 0.6494, 0.6661], ["Si", 0.2184, 0.7613, 0.6103], ["O", 0.9479, 0.0176, 0.7089], ["Si", 0.7043, 0.2579, 0.5615], ["O", 0.8652, 0.3001, 0.5665], ["O", 0.1945, 0.6823, 0.7592], ["O", 0.2118, 0.9236, 0.5986], ["O", 0.9703, 0.9894, 0.4812], ["O", 0.8029, 0.5725, 0.4874], ["O", 0.5077, 0.8383, 0.9292], ["Si", 0.311, 0.3852, 0.6959], ["O", 0.3504, 0.4275, 0.5714], ["O", 0.5243, 0.8438, 0.4537], ["O", 0.8821, 0.2415, 0.6492], ["O", 0.0023, 0.7225, 0.4727], ["O", 0.7319, 0.0624, 0.7646], ["O", 0.6409, 0.3204, 0.6911], ["O", 0.2281, 0.0088, 0.7362], ["O", 0.2797, 0.3039, 0.8751], ["O", 0.5186, 0.6026, 0.5291], ["Si", 0.6577, 0.7139, 0.7302], ["O", 0.3339, 0.445, 0.4538], ["O", 0.6213, 0.7134, 0.7821], ["O", 0.1357, 0.7011, 0.8447], ["O", 0.7519, 0.2476, 0.4538], ["O", 0.9522, 0.148, 0.9756], ["Si", 0.9382, 0.3503, 0.6124], ["O", 0.5125, 0.4408, 0.8587], ["Si", 0.6743, 0.5385, 0.5233], ["Si", 0.5581, 0.783, 0.8256], ["O", 0.9715, 0.2663, 0.8225], ["O", 0.8545, 0.4222, 0.9732], ["O", 0.9927, 0.6533, 0.6999], ["O", 0.2613, 0.1744, 0.5728], ["O", 0.7035, 0.0632, 0.6771], ["Si", 0.7173, 0.2178, 0.6575], ["O", 0.4605, 0.1545, 0.4536], ["O", 0.0002, 0.512, 0.7782], ["O", 0.0513, 0.8683, 0.9778], ["O", 0.4721, 0.0334, 0.6084], ["O", 0.2961, 0.6902, 0.569], ["Si", 0.3707, 0.9283, 0.9207], ["O", 0.4188, 0.5105, 0.6947], ["O", 0.5806, 0.9474, 0.8256], ["O", 0.8968, 0.4956, 0.6343], ["O", 0.0968, 0.3633, 0.5996], ["Si", 0.2679, 0.1632, 0.7567], ["Si", 0.5619, 0.9901, 0.5641], ["Si", 0.3456, 0.4498, 0.8623], ["O", 0.574, 0.4094, 0.7729], ["Si", 0.9114, 0.8426, 0.4977], ["O", 0.5332, 0.7465, 0.6966], ["Si", 0.9796, 0.1031, 0.8337], ["Si", 0.0645, 0.0498, 0.7441], ["O", 0.4165, 0.9715, 0.5358], ["Si", 0.6851, 0.4083, 0.733], ["Si", 0.2555, 0.32, 0.5981]]}, "structure_after_r2scan": {"lattice_angstrom": [[8.708, 4.354, 0.0], [-4.354, 8.708, 0.0], [0.0, 0.0, 30.327]], "sites_fractional": [["Si", 0.0391, 0.019, 0.4322], ["Si", 0.3209, 0.1078, 0.4267], ["Si", 0.1916, 0.3992, 0.4288], ["Si", 0.4746, 0.4913, 0.4255], ["Si", 0.3948, 0.7991, 0.4258], ["Si", 0.6776, 0.8793, 0.4346], ["Si", 0.6064, 0.1998, 0.4288], ["Si", 0.9003, 0.2995, 0.4297], ["Si", 0.7638, 0.578, 0.4347], ["Si", 0.1137, 0.7177, 0.4323], ["C", 0.252, 0.2539, 0.3931], ["C", 0.3541, 0.9527, 0.3921], ["C", 0.4419, 0.6474, 0.3919], ["C", 0.5469, 0.3454, 0.3929], ["C", 0.6568, 0.0416, 0.3977], ["C", 0.7468, 0.7402, 0.3984], ["C", 0.8443, 0.4496, 0.3964], ["C", 0.9564, 0.1506, 0.3959], ["C", 0.0549, 0.8594, 0.3959], ["C", 0.1414, 0.5563, 0.3969], ["Si", 0.1023, 0.201, 0.3583], ["Si", 0.2019, 0.9028, 0.3579], ["Si", 0.293, 0.6, 0.358], ["Si", 0.3995, 0.2995, 0.3573], ["Si", 0.5052, 0.9993, 0.3586], ["Si", 0.598, 0.697, 0.3588], ["Si", 0.6976, 0.3992, 0.3586], ["Si", 0.8042, 0.0963, 0.3605], ["Si", 0.8998, 0.8001, 0.3613], ["Si", 0.9948, 0.5027, 0.3601], ["C", 0.15, 0.05, 0.323], ["C", 0.45, 0.15, 0.323], ["C", 0.35, 0.45, 0.323], ["C", 0.65, 0.55, 0.323], ["C", 0.55, 0.85, 0.323], ["C", 0.85, 0.95, 0.323], ["C", 0.75, 0.25, 0.323], ["C", 0.05, 0.35, 0.323], ["C", 0.95, 0.65, 0.323], ["C", 0.25, 0.75, 0.323], ["Si", 0.0, 0.0, 0.2871], ["Si", 0.3, 0.1, 0.2871], ["Si", 0.2, 0.4, 0.2871], ["Si", 0.5, 0.5, 0.2871], ["Si", 0.4, 0.8, 0.2871], ["Si", 0.7, 0.9, 0.2871], ["Si", 0.6, 0.2, 0.2871], ["Si", 0.9, 0.3, 0.2871], ["Si", 0.8, 0.6, 0.2871], ["Si", 0.1, 0.7, 0.2871], ["C", 0.25, 0.25, 0.2513], ["C", 0.35, 0.95, 0.2513], ["C", 0.45, 0.65, 0.2513], ["C", 0.55, 0.35, 0.2513], ["C", 0.65, 0.05, 0.2513], ["C", 0.75, 0.75, 0.2513], ["C", 0.85, 0.45, 0.2513], ["C", 0.95, 0.15, 0.2513], ["C", 0.05, 0.85, 0.2513], ["C", 0.15, 0.55, 0.2513], ["Si", 0.1, 0.2, 0.2154], ["Si", 0.2, 0.9, 0.2154], ["Si", 0.3, 0.6, 0.2154], ["Si", 0.4, 0.3, 0.2154], ["Si", 0.5, 1.0, 0.2154], ["Si", 0.6, 0.7, 0.2154], ["Si", 0.7, 0.4, 0.2154], ["Si", 0.8, 0.1, 0.2154], ["Si", 0.9, 0.8, 0.2154], ["Si", 1.0, 0.5, 0.2154], ["C", 0.15, 0.05, 0.1795], ["C", 0.45, 0.15, 0.1795], ["C", 0.35, 0.45, 0.1795], ["C", 0.65, 0.55, 0.1795], ["C", 0.55, 0.85, 0.1795], ["C", 0.85, 0.95, 0.1795], ["C", 0.75, 0.25, 0.1795], ["C", 0.05, 0.35, 0.1795], ["C", 0.95, 0.65, 0.1795], ["C", 0.25, 0.75, 0.1795], ["Si", 0.0, 0.0, 0.1436], ["Si", 0.3, 0.1, 0.1436], ["Si", 0.2, 0.4, 0.1436], ["Si", 0.5, 0.5, 0.1436], ["Si", 0.4, 0.8, 0.1436], ["Si", 0.7, 0.9, 0.1436], ["Si", 0.6, 0.2, 0.1436], ["Si", 0.9, 0.3, 0.1436], ["Si", 0.8, 0.6, 0.1436], ["Si", 0.1, 0.7, 0.1436], ["C", 0.25, 0.25, 0.1077], ["C", 0.35, 0.95, 0.1077], ["C", 0.45, 0.65, 0.1077], ["C", 0.55, 0.35, 0.1077], ["C", 0.65, 0.05, 0.1077], ["C", 0.75, 0.75, 0.1077], ["C", 0.85, 0.45, 0.1077], ["C", 0.95, 0.15, 0.1077], ["C", 0.05, 0.85, 0.1077], ["C", 0.15, 0.55, 0.1077], ["Si", 0.1, 0.1999, 0.0736], ["Si", 0.1995, 0.898, 0.0709], ["Si", 0.2979, 0.6003, 0.0712], ["Si", 0.3998, 0.3, 0.0741], ["Si", 0.5008, 0.0004, 0.0719], ["Si", 0.6046, 0.6994, 0.0709], ["Si", 0.7013, 0.4003, 0.073], ["Si", 0.799, 0.1015, 0.073], ["Si", 0.8976, 0.7982, 0.0685], ["Si", 0.9981, 0.5021, 0.0696], ["C", 0.1511, 0.0532, 0.0379], ["C", 0.449, 0.1532, 0.0381], ["C", 0.3506, 0.4452, 0.0389], ["C", 0.6518, 0.5458, 0.036], ["C", 0.5583, 0.854, 0.0329], ["C", 0.8475, 0.9569, 0.0361], ["C", 0.7497, 0.2511, 0.0379], ["C", 0.0496, 0.3448, 0.038], ["C", 0.9426, 0.649, 0.0281], ["C", 0.2468, 0.7501, 0.0329], ["Si", 0.0011, 0.0055, 0.003], ["Si", 0.2968, 0.1118, 0.0048], ["Si", 0.2017, 0.3928, 0.0047], ["Si", 0.4978, 0.4937, 0.0045], ["Si", 0.4077, 0.7837, 0.0043], ["Si", 0.7024, 0.9373, 0.997], ["Si", 0.5955, 0.2144, 0.0041], ["Si", 0.9036, 0.2892, 0.0031], ["Si", 0.7947, 0.568, 0.9947], ["Si", 0.0936, 0.6964, 0.9875], ["O", 0.7586, 0.8565, 0.4813], ["O", 0.6794, 0.8493, 0.5811], ["O", 0.3699, 0.3279, 0.6534], ["O", 0.0473, 0.3492, 0.4546], ["O", 0.6679, 0.7422, 0.8709], ["O", 0.8241, 0.4648, 0.8327], ["O", 0.6915, 0.373, 0.5373], ["Si", 0.3125, 0.1741, 0.8654], ["O", 0.4141, 0.0793, 0.8955], ["Si", 0.374, 0.0364, 0.5856], ["O", 0.8006, 0.608, 0.5683], ["O", 0.7624, 0.8709, 0.9512], ["Si", 0.7402, 0.0854, 0.8235], ["O", 0.6877, 0.2601, 0.6186], ["O", 0.1594, 0.5313, 0.981], ["O", 0.7648, 0.5795, 0.7243], ["O", 0.4255, 0.7809, 0.8239], ["Si", 0.6693, 0.7624, 0.9237], ["O", 0.213, 0.4645, 0.7112], ["Si", 0.6697, 0.398, 0.8298], ["O", 0.187, 0.064, 0.4545], ["O", 0.4122, 0.2859, 0.736], ["O", 0.0649, 0.0194, 0.7996], ["Si", 0.1329, 0.5843, 0.7381], ["O", 0.3335, 0.5905, 0.8994], ["Si", 0.8361, 0.0089, 0.7258], ["O", 0.5426, 0.6056, 0.6224], ["O", 0.6084, 0.5362, 0.4526], ["O", 0.8668, 0.3499, 0.7565], ["O", 0.0831, 0.6852, 0.93], ["Si", 0.9945, 0.6571, 0.6506], ["O", 0.8756, 0.0678, 0.8553], ["O", 0.1209, 0.6984, 0.6189], ["O", 0.7157, 0.1037, 0.5522], ["O", 0.1557, 0.2301, 0.7561], ["O", 0.2619, 0.755, 0.4547], ["O", 0.4483, 0.6376, 0.9803], ["O", 0.3476, 0.7461, 0.6596], ["O", 0.8744, 0.7637, 0.6351], ["O", 0.2506, 0.2503, 0.9774], ["Si", 0.4611, 0.5882, 0.5754], ["Si", 0.2971, 0.6799, 0.8098], ["O", 0.5457, 0.3538, 0.9769], ["O", 0.3472, 0.5209, 0.8169], ["O", 0.1567, 0.1185, 0.8735], ["O", 0.6377, 0.0796, 0.9755], ["O", 0.3618, 0.1692, 0.8143], ["Si", 0.9465, 0.4073, 0.7998], ["O", 0.819, 0.846, 0.7283], ["O", 0.2673, 0.855, 0.9032], ["O", 0.6743, 0.2323, 0.8359], ["O", 0.7155, 0.6243, 0.9494], ["O", 0.9275, 0.837, 0.5501], ["Si", 0.2053, 0.7022, 0.8958], ["Si", 0.8207, 0.7643, 0.5844], ["O", 0.3493, 0.9721, 0.9745], ["Si", 0.4878, 0.6629, 0.6696], ["Si", 0.2652, 0.7742, 0.6139], ["O", 0.9997, 0.0302, 0.7161], ["Si", 0.7534, 0.2575, 0.5694], ["O", 0.9144, 0.2981, 0.5752], ["O", 0.2416, 0.6933, 0.7598], ["O", 0.2538, 0.9369, 0.6038], ["O", 0.9638, 0.9984, 0.4792], ["O", 0.818, 0.5641, 0.4862], ["O", 0.5164, 0.836, 0.9314], ["Si", 0.3639, 0.4019, 0.7007], ["O", 0.3802, 0.443, 0.5747], ["O", 0.5263, 0.843, 0.4543], ["O", 0.9239, 0.2574, 0.6594], ["O", 0.0078, 0.7291, 0.4737], ["O", 0.787, 0.0771, 0.7721], ["O", 0.6795, 0.3349, 0.6978], ["O", 0.2802, 0.0268, 0.7437], ["O", 0.3272, 0.3305, 0.8812], ["O", 0.5628, 0.6012, 0.5339], ["Si", 0.7039, 0.7306, 0.7334], ["O", 0.3365, 0.446, 0.454], ["O", 0.6523, 0.7352, 0.7839], ["O", 0.169, 0.7052, 0.8435], ["O", 0.7526, 0.2491, 0.4538], ["O", 0.9516, 0.1482, 0.9767], ["Si", 0.9832, 0.3564, 0.6207], ["O", 0.5609, 0.461, 0.8648], ["Si", 0.716, 0.5358, 0.5285], ["Si", 0.591, 0.8058, 0.8272], ["O", 0.0152, 0.2841, 0.8275], ["O", 0.8556, 0.4225, 0.9745], ["O", 0.0385, 0.6642, 0.7021], ["O", 0.3113, 0.1865, 0.5797], ["O", 0.7495, 0.0766, 0.6859], ["Si", 0.7595, 0.2303, 0.6657], ["O", 0.461, 0.1547, 0.4539], ["O", 0.049, 0.523, 0.7803], ["O", 0.0516, 0.8687, 0.979], ["O", 0.5156, 0.0363, 0.6157], ["O", 0.3477, 0.7087, 0.5728], ["Si", 0.3908, 0.9402, 0.9223], ["O", 0.4661, 0.5323, 0.7021], ["O", 0.6243, 0.9684, 0.8305], ["O", 0.9398, 0.5069, 0.6377], ["O", 0.144, 0.3636, 0.6123], ["Si", 0.3172, 0.1829, 0.7631], ["Si", 0.6053, 0.9924, 0.5713], ["Si", 0.3939, 0.4743, 0.8664], ["O", 0.619, 0.4272, 0.7794], ["Si", 0.9174, 0.8503, 0.4974], ["O", 0.5888, 0.763, 0.6965], ["Si", 0.0263, 0.1223, 0.8401], ["Si", 0.1161, 0.0658, 0.7511], ["O", 0.4622, 0.9847, 0.5419], ["Si", 0.7277, 0.4243, 0.739], ["Si", 0.303, 0.3312, 0.6047]]}, "definitions": "The barrier for holes is the channel's valence edge less the insulator's, and that for electrons is the insulator's conduction edge less the channel's. By our own rule, the glass's valence edge passes over one filled level for every 20 anions, which in oxides usually puts it 0.2 to 0.7 eV under the highest, and with nitrogen can put it further. Its conduction edge passes over up to as many empty levels that are spread over fewer than ten atoms.", "run_times": ["r²SCAN and HSE06 on the channel's crystal in our DFT code (8 atoms): 9 s on 16 vCPUs (AMD EPYC).", "melt, quench and vibrations of the glass with PET-MAD, 6 runs (117 atoms): 2,438 to 2,602 s each on 4 vCPUs (AMD EPYC).", "r²SCAN relaxation of the glass in our DFT code, 6 runs (117 atoms): 114 to 294 s each on 16 vCPUs (AMD EPYC, Intel Xeon).", "levels of the glass in our DFT code, once with HSE06 and twice with dielectric-dependent PBE0, 6 runs (117 atoms): 205 to 374 s each on 16 vCPUs (AMD EPYC, Intel Xeon).", "melt and quench of the insulator on the channel with PET-MAD, 10 runs (243 atoms): 647 to 1,453 s each on 16 vCPUs (AMD EPYC, Intel Xeon).", "r²SCAN relaxation of the stack in our DFT code, 10 runs (243 atoms): 64 to 118 s each on 16 vCPUs (AMD EPYC, Intel Xeon)."]}